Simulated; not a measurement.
{"formula": "IrTe2Cl", "space_group": "R3m", "property": "refractive index and optical absorption", "method": {"name": "r²SCAN+rVV10 by independent particles, moved to HSE06's gap, without excitons, local fields, phonons or spin–orbit coupling", "program": "dft", "known_error": "In our tests on 54 crystals with direct gaps over 1.2 eV, it missed the refractive index measured below the gap by 3% on average, while Abbe numbers were about a quarter too high, and absorption near the edge was often only half the measured."}, "notes": ["Local fields would lower the index and the absorption most for light polarised perpendicular to its layers. In our tests on four layered semiconductors, that index less the one within the layers was 0.2 to 0.6 too high, so a large birefringence may be half the real one, and a small one many times too small or of the wrong sign. If p, d or f levels of Ir and Te form a band edge, spin–orbit coupling mixes them, which can shrink the spread between polarisations.", "The onsets share the error of HSE06's gap. We have no test on such crystals, and in our tests on nine compounds of Pd, Pt or Ir without moments, none an oxide, fluoride or chloride, HSE06 missed the measured gap by 0.3 eV on average, either way.", "Coordinates of k are in the reciprocal axes of the conventional cell.", "The remaining notes are on the crystal's structure and ground state.", "Without spin–orbit coupling, a narrow gap in r²SCAN+rVV10 of a compound of Sb, Te, Hg or Tl can be too wide as well as too narrow.", "With spin–orbit coupling a gap in r²SCAN+rVV10 is usually too narrow, so it needn't be nearer the real one than the gap without."], "caution": "Some of these results are doubtful; see the notes after them.", "values": {"refractive_index_at_long_wavelengths": 3.24, "electronic_permittivity": 10.5, "refractive_index_at_589_nm": 4.61, "refractive_index_at_589_nm_by_polarisation": {"across c": 4.93, "along c": 3.9}, "birefringence_at_long_wavelengths": 0.389, "birefringence_at_589_nm": 1.029, "abbe_number": null, "onset_of_direct_absorption_at_1_per_μm_eV": 1.73, "onset_above_band_gap_eV": 0.67, "onset_of_direct_absorption_at_10_per_μm_eV": 2.03, "direct_absorption_at_589_nm_per_μm": 16, "efficiency_of_an_ideal_solar_cell_0.5_μm_thick_by_direct_absorption_percent": 14.5}, "structure": {"cell": {"a": 4.051, "c": 23.556}, "sites": [["Ir", "3a", 0, 0, 0], ["Te", "3a", 0, 0, 0.2722], ["Te", "3a", 0, 0, 0.7119], ["Cl", "3a", 0, 0, 0.8139]], "relaxed_in": "r²SCAN+rVV10", "starting_structure": "a calculated one from the Alexandria database"}, "ground_state": {"method": "r²SCAN+rVV10", "program": "dft", "energy_above_hull_meV_per_atom": 150, "magnetic_order": "none"}, "notes_on_the_results": {"notes": ["Every transition is moved up by 0.36 eV, which makes the least direct gap 1.68 eV, as in HSE06. The band gap in HSE06 is 1.06 eV, and without phonons nothing is absorbed between the two.", "The transition across r²SCAN+rVV10's least direct gap, at the zone-boundary point k = (0, 0, 1.5), is allowed: its Kane energy 2|p|²/m is 2.95 eV, as a mean over polarisations (4.4 across c and 0.00 along c). That is summed over the 2 transitions within about 0.03 eV of the lowest.", "Some polarisation reaches 1 per μm at 1.71 eV, and at 1.94 eV all of them do, a spread of 0.23 eV. By axis, it is first reached at 1.71 eV across c and 1.94 eV along c.", "Up to 9 eV, the mean ε₂, smoothed by 0.1 eV, has 5 peaks, of which the lowest in energy and the most prominent are 18 at 2.5 eV, 13 at 3.5 eV, 7.5 at 4.8 eV and 7.8 at 7.0 eV.", "Light of 589 nm lies above the direct gap, so the index there is the real part of a complex one, which we haven't tested and which can change fast with the wavelength. The mean index doesn't rise from 656 nm to 486, where it is 4.18 and 3.66, so it has no Abbe number.", "Sunlight (AM1.5G) offers 45.2 mA/cm² above the band gap of 1.06 eV, of which a film 500 nm thick on a mirror, with no reflection at its front, absorbs 21.1 by direct transitions. With only the radiative loss of a perfect absorber with that gap, a film's efficiency would be 14.5%. With so indirect a gap a real film also absorbs with a phonon's help, as silicon does, and could be far more efficient.", "Spin–orbit coupling, which is left out, narrows the least direct gap by 0.42 eV, and may move the onsets by as much. A solar cell's efficiency could be far from this one.", "The remaining notes are on the crystal's structure and ground state.", "The crystal's relaxation moved far from the starting structure.", "The crystal's relaxation began in space group Cm with 4 atoms in the primitive cell, and ended within 0.03 Å of the higher symmetry of space group R3m.", "The crystal lies 150 meV per atom above another structure of this formula, one from our own calculations in space group Pca2_1."]}, "run_times": {"this_property": ["HSE06 single point with band energies (4 atoms, 144 k-points, bands at 9 k-points): 27 s on 16 vCPUs (Intel Xeon).", "HSE06 single point (4 atoms, 144 k-points): 16 s on 16 vCPUs (Intel Xeon).", "r²SCAN+rVV10 single point with independent-particle optics (4 atoms, 288 k-points, 54 bands, k·p interpolation between the k-points): 58 s on 4 vCPUs (Intel Xeon).", "r²SCAN+rVV10 single point with independent-particle optics (4 atoms, 288 k-points, 1 k-point for the optics, 12 empty bands): 39 s on 4 vCPUs (Intel Xeon).", "Together these used 18 vCPU-minutes."]}}